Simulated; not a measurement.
{"material": "I4₁/amd Mo₂N(001) on Cmcm ZrGe₂(010)", "family": "joints between two conductors", "design": {"substrate": "ZrGe2", "film": "Mo2N", "fit": 1}, "method": "One abrupt interface between two stoichiometric slabs in vacuum, at 0 K, with the film strained to the substrate. Indices are on the axes of each space group's standard setting. Each crystal was relaxed beforehand in r²SCAN+rVV10 in VASP. The learned potential PET-MAD ranked its faces and endings, and with D3 chose the arrangement, and but for magnetic metals and some other magnets set the film's thinning and inner displacements and each slab's far face, which DFT holds as they are. r²SCAN+rVV10 in our DFT code (PAW, 480 eV, dipole correction) relaxed up to 6 Å on each side of the interface, and the same atoms of each slab alone, for up to three pairs of endings. The values are those of the pair with the highest work of separation less the cost of its two cuts, which is the potential's less what the bare slabs gain in DFT.", "check_against_measurements": {"summary": "The works were compared with published values for 30 pairs. The 6 pairs of solid elements, whose values rest on estimated surface energies, were 0.27 J/m² off (root mean square), but the 24 of a metal on a carbide, nitride or boride, mostly measured as liquid drops and then raised by 28% (the median by which the solid metals' calculated surface energies exceed their liquids' measured surface tensions), were 1.3 J/m² too high on average, and their differences hardly beat predicting none (1.15 against 1.26 J/m²). The work functions of 41 faces, nearly all of elements, were 0.31 eV off, and 0.11 eV too low on average. Works between other compounds, and the distance, are unchecked. About a fifth of the library was added after this comparison: most of its magnets, ordered alloys and semimetals, every crystal of over 24 atoms, and those with Pr, Nd or a noble gas.", "properties": {"work of separation": {"bar": "missed, with an error in a change of 1.18 J/m², against a bar of 0.45 and 1.44 for predicting no change", "least_change_taken_as_resolved": "1.45 J/m²"}, "contact potential": {"bar": "missed, with an error in a change of 0.41 eV, against a bar of 0.30 and 0.82 for predicting no change", "least_change_taken_as_resolved": "0.45 eV"}}}, "warnings": ["Nothing tests whether the two crystals would react, or whether this interface could be grown. Other faces, endings or oxygen contents can give very different values."], "caution": "Some of these results are doubtful; see the notes after them.", "substrate": {"formula": "ZrGe2", "space_group": "Cmcm", "lattice_lengths_A": [3.81, 15.131, 3.762], "face": "(010)", "cells_in_the_ending": 1, "outer_planes_before_relaxing": "Zr, Ge at 0.7 Å, Ge at 2.5 Å", "bare_work_function_eV": 3.7}, "film": {"formula": "Mo2N", "space_group": "I4_1/amd", "lattice_lengths_A": [4.255, 4.255, 7.913], "face": "(001)", "cells_in_the_ending": 1, "outer_planes_before_relaxing": "Mo₂N, Mo₂N at 2.1 Å", "note": "The lattice lengths are the unstrained crystal's, and the bare levels the strained film's.", "bare_work_function_eV": 3.67}, "fit": "4 cells of Mo₂N(001) on 5 of ZrGe₂(010), with [010] along [10-2], in 71.7 Å² and 132 atoms; the film is strained by +0.1% and −1.1% in the plane and +1.5% along its normal", "values": {"work_of_separation_J_per_m2": 2.95, "shortest_distance_across_A": 2.41, "contact_potential_eV": -0.03}, "standard_errors": {"work_of_separation_J_per_m2": 0.2, "contact_potential_eV": 0.82, "shortest_distance_across_A": 0.08}, "definitions": {"work_of_separation_J_per_m2": "The energy to part the interface into two relaxed slabs, with the film still strained.", "shortest_distance_across_A": "The shortest distance between an atom of the substrate and one of the film.", "contact_potential_eV": "The film's work function less the substrate's, on the bare faces that join.", "standard_errors": "Rough allowances for tied endings, a field in a slab, charge in r²SCAN's bands or a semimetal's gap on the k-mesh. They aren't statistical, and leave out the method's own error."}, "search": ["the learned potential PET-MAD, with D3's dispersion, relaxed 30 placings of 3 pairs of endings, and has a work of separation of 2.91 J/m² for this one", "ZrGe₂ ends, before relaxing and in one cell of its face, in Zr, Ge at 0.7 Å, Ge at 2.5 Å", "Mo₂N ends, before relaxing and in one cell of its face, in Mo₂N, Mo₂N at 2.1 Å"], "other_endings": ["in the same DFT with ZrGe₂ ending in Ge₂, Zr at 2.2 Å, Ge at 2.9 Å, which ranks 0.10 J/m² behind: contact potential −1.67 eV and work of separation 2.85 J/m² (its joined cell's furthest atom, of Ge, moved 0.50 Å)", "in the same DFT with ZrGe₂ ending in Ge, Zr at 0.7 Å, Ge₂ at 2.9 Å, which ranks 0.33 J/m² behind: contact potential −0.63 eV and work of separation 2.54 J/m² (its joined cell's furthest atom, of Ge, moved 0.45 Å)", "another pair of endings ties with the first, in this ranking or in the potential's alone, so its values could have come first"], "bonding": "shortest distance across 2.41 Å (N–Zr, the film's atom first); contacts within 1.17 times their covalent radii and 0.7 Å of both atoms' shortest: N–Zr 5.6 per nm² at 2.41–2.52 Å, Mo–Ge 11.2 per nm² at 2.68–2.95 Å, Mo–Zr 14.0 per nm² at 2.75–3.18 Å", "structure": {"cell_A": [[-7.525, 3.81, 0.0], [-3.762, -7.62, 0.0], [0.0, 0.0, 38.4]], "symbols": "Ge Ge Zr Ge Ge Zr Ge Ge Zr Ge Ge Zr Ge Ge Zr Ge Ge Zr Ge Ge Zr Ge Ge Zr Ge Ge Zr Ge Ge Zr Ge Ge Zr Ge Ge Zr Ge Ge Zr Ge Ge Zr Ge Ge Zr Ge Ge Zr Ge Ge Zr Ge Ge Zr Ge Ge Zr Ge Ge Zr Mo N Mo Mo N Mo Mo N Mo Mo N Mo Mo N Mo Mo N Mo Mo N Mo Mo N Mo Mo N Mo Mo N Mo Mo N Mo Mo N Mo Mo N Mo Mo N Mo Mo N Mo Mo N Mo Mo N Mo Mo N Mo Mo N Mo Mo N Mo Mo N Mo Mo N Mo Mo N Mo Mo N Mo", "substrate_atoms": 60, "positions_from_the_learned_potential_A": [[-6.59, -1.91, 6.51], [-4.7, -3.81, 6.54], [-4.71, -1.91, 8.82], [-6.59, -3.82, 9.31], [-4.7, -3.81, 11.16], [-6.58, -1.9, 11.89], [-6.58, -0.0, 14.07], [-4.7, -1.9, 14.08], [-4.69, -3.76, 16.26], [-6.61, -1.92, 17.04], [-4.73, -1.72, 18.93], [-6.8, -0.08, 19.23], [-6.59, 1.9, 6.51], [-4.7, 0.0, 6.54], [-4.71, 1.9, 8.82], [-6.59, -0.01, 9.31], [-4.7, 0.0, 11.16], [-6.58, 1.9, 11.89], [-10.35, -3.81, 14.07], [-4.7, 1.9, 14.08], [-4.7, -0.0, 16.26], [-6.65, 1.86, 17.09], [-4.67, 1.73, 18.91], [-10.27, -3.99, 19.26], [-2.82, -1.91, 6.51], [-8.46, 0.0, 6.54], [-8.47, 1.9, 8.82], [-2.82, -3.82, 9.31], [-8.47, 0.0, 11.16], [-2.82, -1.9, 11.89], [-2.82, -0.0, 14.07], [-0.94, -1.9, 14.08], [-8.48, -0.01, 16.22], [-2.75, -1.86, 17.09], [-0.95, -1.9, 20.04], [-2.6, 0.08, 19.23], [-6.59, -5.72, 6.51], [-0.94, 0.0, 6.54], [-4.71, -5.72, 8.82], [-2.82, -0.01, 9.31], [-0.94, 0.0, 11.16], [-6.58, -5.72, 11.89], [-6.58, -3.81, 14.07], [-4.7, -5.72, 14.08], [-0.93, 0.01, 16.22], [-6.56, -5.7, 17.04], [-4.54, -5.67, 18.84], [-6.58, -3.8, 19.28], [-2.82, -5.72, 6.51], [-8.46, -3.81, 6.54], [-8.47, -1.91, 8.82], [-10.35, -3.82, 9.31], [-8.47, -3.81, 11.16], [-10.35, -1.9, 11.89], [-2.82, -3.81, 14.07], [-8.47, -1.9, 14.08], [-8.48, -3.85, 16.26], [-2.82, -5.72, 16.94], [-8.63, -1.94, 18.83], [-2.91, -3.62, 19.25], [-7.45, -1.0, 31.59], [-8.53, -2.83, 31.89], [-0.99, -1.9, 31.54], [-5.65, -1.91, 29.84], [-7.56, -0.97, 29.58], [-6.64, 0.95, 29.71], [-6.59, -3.83, 27.6], [-5.67, -1.93, 27.73], [-7.54, -0.96, 27.49], [-8.48, -2.87, 25.78], [-6.6, -3.81, 25.5], [-1.91, -3.82, 25.66], [-7.48, -1.01, 23.56], [-8.48, -2.87, 23.69], [-0.96, -1.91, 23.5], [-5.63, -1.97, 21.61], [-7.39, -0.85, 21.46], [-6.56, 1.18, 21.72], [-3.68, -2.9, 31.59], [-4.77, -4.74, 31.89], [-4.75, 0.0, 31.54], [-1.89, -3.81, 29.84], [-3.8, -2.87, 29.58], [-2.88, -0.95, 29.71], [-10.35, -1.93, 27.6], [-1.9, -3.83, 27.73], [-3.78, -2.87, 27.49], [-4.73, -4.78, 25.79], [-2.84, -5.72, 25.52], [-5.65, -1.91, 25.65], [-3.77, -2.89, 23.57], [-4.73, -4.76, 23.69], [-4.71, 0.02, 23.45], [-9.27, 0.01, 21.77], [-3.73, -3.04, 21.45], [-2.87, -1.17, 21.72], [-5.56, 2.81, 31.59], [-6.65, 0.98, 31.89], [-2.87, -5.71, 31.54], [-3.77, 1.9, 29.84], [-5.68, 2.84, 29.58], [-8.52, -2.86, 29.71], [-4.71, -0.02, 27.6], [-3.79, 1.88, 27.73], [-5.66, 2.85, 27.49], [-6.6, 0.94, 25.81], [-4.72, -0.01, 25.55], [-3.76, -7.61, 25.67], [-9.42, -4.75, 23.58], [-6.6, 0.93, 23.76], [-2.83, -5.7, 23.41], [-7.56, -5.65, 21.6], [-9.46, -4.58, 21.45], [-8.38, -2.79, 21.58], [-1.8, 0.91, 31.59], [-2.89, -0.93, 31.89], [-6.63, -3.81, 31.54], [-0.01, -0.0, 29.84], [-1.92, 0.94, 29.58], [-4.76, -4.76, 29.71], [-8.47, 1.88, 27.6], [-0.02, -0.02, 27.73], [-1.9, 0.94, 27.49], [-2.84, -0.97, 25.81], [-0.96, -1.91, 25.56], [-3.79, 1.91, 25.65], [-5.74, -6.62, 23.56], [-2.84, -0.94, 23.76], [-6.6, -3.81, 23.37], [-0.16, -0.0, 21.78], [-2.04, 0.86, 21.46], [-4.8, -4.82, 21.58]], "relaxed_positions_A": [[-6.59, -1.91, 6.51], [-4.7, -3.81, 6.54], [-4.71, -1.91, 8.82], [-6.59, -3.82, 9.31], [-4.7, -3.81, 11.16], [-6.58, -1.9, 11.89], [-6.58, 0.0, 14.07], [-4.7, -1.9, 14.08], [-4.68, -3.78, 16.25], [-6.61, -1.92, 17.01], [-4.74, -1.78, 18.82], [-6.76, -0.08, 19.27], [-6.59, 1.9, 6.51], [-4.7, 0.0, 6.54], [-4.71, 1.9, 8.82], [-6.59, -0.01, 9.31], [-4.7, 0.0, 11.16], [-6.58, 1.9, 11.89], [-10.35, -3.81, 14.07], [-4.7, 1.9, 14.08], [-4.7, -0.0, 16.23], [-6.66, 1.86, 17.1], [-4.67, 1.78, 18.83], [-10.28, -3.95, 19.27], [-2.82, -1.91, 6.51], [-8.46, 0.0, 6.54], [-8.47, 1.9, 8.82], [-2.82, -3.82, 9.31], [-8.47, 0.0, 11.16], [-2.82, -1.9, 11.89], [-2.82, 0.0, 14.07], [-0.94, -1.9, 14.08], [-8.47, -0.01, 16.21], [-2.75, -1.86, 17.1], [-0.94, -1.9, 19.99], [-2.65, 0.08, 19.27], [-6.59, -5.72, 6.51], [-0.94, 0.0, 6.54], [-4.71, -5.72, 8.82], [-2.82, -0.01, 9.31], [-0.94, 0.0, 11.16], [-6.58, -5.72, 11.89], [-6.58, -3.81, 14.07], [-4.7, -5.72, 14.08], [-0.93, 0.0, 16.21], [-6.56, -5.7, 17.01], [-4.59, -5.69, 18.82], [-6.59, -3.81, 19.27], [-2.82, -5.72, 6.51], [-8.46, -3.81, 6.54], [-8.47, -1.91, 8.82], [-10.35, -3.82, 9.31], [-8.47, -3.81, 11.16], [-10.35, -1.9, 11.89], [-2.82, -3.81, 14.07], [-8.47, -1.9, 14.08], [-8.49, -3.84, 16.25], [-2.82, -5.72, 16.94], [-8.58, -1.93, 18.81], [-2.89, -3.67, 19.27], [-7.43, -1.0, 31.6], [-8.52, -2.83, 31.9], [-0.97, -1.9, 31.55], [-5.64, -1.91, 29.86], [-7.55, -0.97, 29.59], [-6.63, 0.95, 29.72], [-6.58, -3.83, 27.62], [-5.65, -1.92, 27.74], [-7.53, -0.96, 27.5], [-8.46, -2.85, 25.79], [-6.59, -3.82, 25.5], [-1.89, -3.83, 25.63], [-7.49, -0.98, 23.7], [-8.47, -2.87, 23.69], [-0.94, -1.9, 23.51], [-5.65, -1.89, 21.63], [-7.4, -0.87, 21.57], [-6.54, 1.19, 21.71], [-3.67, -2.9, 31.6], [-4.76, -4.74, 31.9], [-4.74, 0.0, 31.55], [-1.88, -3.81, 29.86], [-3.79, -2.87, 29.59], [-2.87, -0.95, 29.72], [-10.34, -1.93, 27.62], [-1.89, -3.83, 27.74], [-3.77, -2.87, 27.5], [-4.72, -4.79, 25.79], [-2.83, -5.72, 25.52], [-5.67, -1.92, 25.62], [-3.77, -2.9, 23.58], [-4.72, -4.77, 23.69], [-4.71, 0.0, 23.44], [-9.26, -0.02, 21.78], [-3.72, -3.01, 21.43], [-2.87, -1.19, 21.71], [-5.55, 2.81, 31.6], [-6.64, 0.98, 31.9], [-2.86, -5.71, 31.55], [-3.76, 1.9, 29.86], [-5.67, 2.84, 29.59], [-8.51, -2.86, 29.72], [-4.69, -0.02, 27.62], [-3.77, 1.88, 27.74], [-5.65, 2.85, 27.5], [-6.59, 0.93, 25.82], [-4.71, -0.01, 25.54], [-3.77, -7.61, 25.63], [-9.41, -4.74, 23.58], [-6.57, 0.94, 23.77], [-2.82, -5.71, 23.41], [-7.52, -5.72, 21.63], [-9.45, -4.6, 21.44], [-8.44, -2.84, 21.57], [-1.79, 0.91, 31.6], [-2.88, -0.93, 31.9], [-6.62, -3.81, 31.55], [0.0, -0.0, 29.86], [-1.91, 0.94, 29.59], [-4.75, -4.76, 29.72], [-8.46, 1.88, 27.62], [-0.01, -0.02, 27.74], [-1.89, 0.94, 27.5], [-2.83, -0.95, 25.82], [-0.94, -1.91, 25.56], [-3.75, 1.91, 25.62], [-5.7, -6.66, 23.7], [-2.85, -0.95, 23.77], [-6.58, -3.81, 23.34], [-0.15, 0.02, 21.78], [-2.01, 0.87, 21.58], [-4.73, -4.77, 21.56]], "largest_force_eV_per_A": 0.06}, "notes_on_the_results": {"warnings": ["The joined cell has rearranged, moving an atom of Ge in ZrGe₂ by 1.3 Å, and another search could end elsewhere."]}, "run_times": ["structure search with the learned potential PET-MAD and D3 (132 atoms): 286 s on 16 vCPUs (AMD EPYC).", "r²SCAN+rVV10 relaxation of a slab in our DFT code, 7 runs (60 to 132 atoms): 59 to 1,337 s each on 16 vCPUs (AMD EPYC, Intel Xeon).", "r²SCAN+rVV10 single point of a slab in our DFT code, 7 runs (60 to 132 atoms): 28 to 406 s each on 16 vCPUs (AMD EPYC, Intel Xeon)."]}